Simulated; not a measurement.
{"material": "amorphous Ti₇₅Bi₂₅ oxide", "nominal_atomic_percent": {"Bi": 8.7, "O": 65.22, "Ti": 26.09}, "how_its_cells_were_made": "The learned potential PET-MAD-S 1.6 cooled 6 melts of about 100 atoms (starting temperature 3200 to 3700 K) at 70 to 240 K/ps, with its pressure corrected to DFT's, to 45% of their starting temperature, and then to 300 K in a few ps. VASP, in r²SCAN+rVV10 without spin, then relaxed each glass's atoms and volume at 0 K. Springs kept the hot anions from pairing. So fast a quench leaves more disorder than a real glass has, and the composition may really crystallise or unmix.", "cell": "Number 5 of 6. One cell's values scatter about the glass's.", "atoms_in_the_cell": {"Bi": 10, "O": 67, "Ti": 26}, "structure": {"method": "A learned potential's quench, last relaxed in r²SCAN+rVV10 by our DFT code.", "cubic_cell_side_angstrom": 10.934, "positions_angstrom": {"Bi": [[3.04, 8.69, 6.21], [2.63, 2.62, 2.83], [9.32, 1.83, 4.37], [8.17, 6.79, 9.98], [0.13, 7.76, 1.54], [5.11, 0.88, 9.01], [9.15, 4.58, 2.09], [10.37, 3.52, 10.03], [6.06, 3.46, 0.45], [3.47, 9.44, 2.61]], "O": [[7.37, 6.06, 4.56], [2.11, 6.76, 10.29], [4.88, 2.88, 2.33], [3.79, 2.15, 7.35], [8.87, 2.68, 0.36], [3.89, 7.68, 0.82], [4.37, 2.28, 10.65], [10.71, 10.89, 5.61], [8.76, 1.54, 8.86], [9.32, 8.41, 5.59], [3.14, 1.73, 4.77], [0.94, 1.14, 3.39], [0.26, 7.32, 4.09], [8.07, 9.89, 1.13], [6.98, 0.15, 10.24], [2.78, 0.74, 9.54], [5.05, 9.21, 4.59], [9.46, 0.76, 2.21], [1.94, 9.74, 4.49], [2.44, 10.84, 6.71], [10.27, 0.12, 10.91], [6.94, 1.49, 1.51], [2.12, 6.11, 2.37], [8.86, 4.31, 8.78], [6.7, 8.48, 6.3], [10.1, 8.35, 10.6], [0.28, 0.54, 8.47], [7.15, 8.43, 8.72], [5.64, 0.94, 4.35], [3.18, 5.02, 7.37], [4.85, 3.97, 5.06], [7.97, 0.14, 4.28], [9.1, 2.13, 6.52], [9.09, 6.97, 7.84], [2.3, 4.07, 0.36], [3.56, 0.67, 2.31], [10.18, 9.31, 3.01], [6.42, 2.76, 9.05], [0.2, 4.49, 3.19], [2.8, 6.82, 4.97], [0.25, 4.75, 7.54], [4.15, 7.85, 8.48], [6.57, 7.85, 0.32], [1.35, 1.72, 0.85], [7.96, 10.59, 6.8], [7.11, 5.48, 1.28], [1.84, 2.97, 8.82], [7.55, 8.45, 3.7], [6.35, 5.98, 8.87], [1.15, 2.14, 6.42], [10.09, 5.25, 0.3], [1.72, 9.24, 9.57], [5.32, 0.19, 6.64], [9.67, 9.64, 8.3], [5.24, 6.53, 6.1], [4.64, 5.25, 0.57], [2.07, 4.41, 5.17], [5.56, 10.14, 1.95], [1.37, 9.78, 1.49], [0.94, 8.38, 6.58], [7.66, 3.29, 4.03], [4.6, 9.74, 10.33], [7.79, 4.61, 6.71], [9.78, 5.66, 5.34], [5.18, 6.88, 3.11], [9.25, 6.72, 2.47], [6.47, 2.63, 6.39]], "Ti": [[9.54, 0.61, 7.52], [4.74, 1.99, 5.85], [1.95, 1.13, 7.99], [6.21, 9.68, 0.29], [0.37, 0.37, 1.68], [6.75, 4.22, 5.2], [1.57, 0.68, 5.18], [10.89, 9.75, 9.69], [2.83, 5.81, 0.68], [8.35, 8.79, 7.27], [1.72, 3.87, 7.07], [5.65, 6.59, 1.36], [8.5, 9.91, 2.87], [8.45, 0.85, 0.38], [1.24, 5.72, 3.97], [9.48, 5.38, 7.11], [5.81, 7.29, 7.86], [7.74, 2.96, 7.87], [0.16, 9.0, 5.15], [3.24, 8.32, 10.02], [6.44, 10.41, 5.47], [3.71, 5.38, 5.72], [2.55, 2.42, 10.48], [6.06, 7.56, 4.55], [5.45, 1.13, 2.56], [9.01, 7.02, 4.3]]}}, "density": {"method": "The volume that VASP's r²SCAN+rVV10 gave after the learned potential's quench.", "known_error": "It was 4% from the measured density (root mean square) in 45 oxide glasses and dense films.", "g_per_cm3": 5.6}, "thermal_conductivity": {"method": "Calculated by the harmonic theory of Allen and Feldman, in r²SCAN+rVV10 without spin, by our plane-wave PAW DFT code. That relaxed the cell's atoms again at its volume, to 0.003 eV/Å, and found its force constants by perturbation theory, at 500 eV and Γ. They were interpolated to 4×4×4 wavevectors, with the long-ranged forces of the Born charges. A mode's diffusivity sums its couplings to the others by the heat flux, and we gave that sum's delta function a Gaussian's standard deviation of 1.1 meV, which is four spacings of the lower half of the modes. The modes have Bose–Einstein statistics, and the structure is frozen at every temperature. Anharmonicity, the long free paths of sound waves, any electrons' heat and a film's interfaces are left out.", "known_error": "It usually reads low, and it failed its check on films. For about 55 bulk oxide glasses at room temperature, it gave a median 0.8 of the measured value, and 0.65 to 1.1 for eight in ten. About a quarter of those were measured as diffusivities, which we multiplied by our own heat capacities. For 19 oxide and nitride films the median was 0.8 too, but that range was 0.5 to 1.6, and it predicted the changes between one laboratory's films no better than assuming none. In–Zn and In–Ga–Zn oxides read 0.45 to 0.75, and no oxide of Hf or Zr could be checked. Other temperatures are nearly unchecked, and the cold values can be much lower still, as Si₃N₄'s was at 100 K.", "at_300_k_w_per_m_k": 0.957, "along_x_y_and_z_at_300_k_w_per_m_k": [1.06, 0.895, 0.918], "by_temperature_w_per_m_k": {"100 K": 0.427, "150 K": 0.629, "200 K": 0.777, "250 K": 0.882, "300 K": 0.957, "400 K": 1.05, "500 K": 1.1, "600 K": 1.13}}, "dielectric_response": {"method": "Perturbation theory in r²SCAN+rVV10 by our DFT code, on a shifted 2×2×2 mesh, with the ions' part from the harmonic modes at Γ. One soft mode can dominate that part in a cell.", "known_error": "These weren't themselves checked against measurements. In 356 oxide cells both constants were a median 2% above those of a method in VASP, whose static constant erred by about 25% against measured oxides. That one was 1.6 to 1.8 times too high for five of nine films with much La or Zr, and only 0.4 to 0.6 of the four highest measured constants, those of Nb₂O₅, SrTa₂O₆, LaLuO₃ and a bismuth borate.", "electronic_dielectric_constant": 5.58, "static_dielectric_constant": 33.7, "mean_born_charges_e": {"Bi": 4.65, "O": -2.7, "Ti": 5.17}}, "notes_on_the_results": {"remarks": ["1 of the 6 melts showed Bragg peaks at first, and ended amorphous only when cooled again, faster."]}, "run_times": ["r²SCAN+rVV10 relaxation, perturbation theory with a field and Allen–Feldman sums in our DFT code (103 atoms): 751 s on 16 vCPUs (AMD EPYC)."]}